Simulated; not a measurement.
{"formula": "TlGaF4", "space_group": "C2/c", "property": "orbital make-up of the electronic states", "method": {"name": "r²SCAN, with Löwdin's projections of the states", "program": "our DFT code", "known_error": "In our tests on 61 crystals, our DFT code and VASP agreed within 0.05 eV on a centre and 1 point on a share nine times in ten, but another choice of orbitals often changes a share by 10 to 60% of itself, and typically moves a centre by 0.1 eV, or by 0.3 for an early metal's d and 0.7 for a metal's p."}, "notes": ["Our DFT code projects the states on free atoms' orbitals, made orthogonal by Löwdin's method, and our own script averages over energy, so counts and shares are approximate.", "A shell's centre is the mean energy of the middle 80% of its filled states, over all its element's atoms, and its marks are the means around their 10% and 90% points. Its count includes its share of the bonds, so a formally empty shell has one too.", "What a shell has below the lowest energy that is counted, as in the 2s bands of N, O and F, is left out, so its count can be short.", "Energies are from the valence-band top, and states are counted down to −12 eV, or −17 for Tl 6s and Ga 4s. A shell may have gaps between its marks, so its centre is a mean and needn't be a level. Weight in a distant band can pull a mark far out, and the centre too.", "The shares of the highest filled and the lowest empty state are means over any states that are degenerate with them. Those within 0.3 eV can differ, since a flatter band nearby can outweigh that state.", "The rest of the states lies in shells that aren't named, such as most elements' outer s, or in no orbital, as between the atoms.", "These states are calculated without spin–orbit coupling, which would split Tl 6p.", "The remaining notes are on the crystal's structure and ground state.", "Without spin–orbit coupling, the gap in r²SCAN of a halide of Tl or Pb is typically about 10% too narrow.", "With spin–orbit coupling a gap in r²SCAN is usually too narrow, so it needn't be nearer the real one than the gap without."], "values": {"filled_shells": {"Tl 6s": {"electrons_per_atom": 1.8, "centre_eV": -1.54, "lower_mark_eV": -4.3, "upper_mark_eV": 0.0}, "Tl 6p": {"electrons_per_atom": 0.4, "centre_eV": -2.85, "lower_mark_eV": -4.3, "upper_mark_eV": -0.7}, "Ga 4s": {"electrons_per_atom": 0.4, "centre_eV": -6.42, "lower_mark_eV": -7.3, "upper_mark_eV": -4.1}, "Ga 4p": {"electrons_per_atom": 0.6, "centre_eV": -4.29, "lower_mark_eV": -5.8, "upper_mark_eV": -2.9}, "F 2p": {"electrons_per_atom": 5.6, "centre_eV": -2.79, "lower_mark_eV": -5.1, "upper_mark_eV": -1.7}}, "shares_within_0.3_eV_of_the_valence_band_top_percent": {"Tl 6s": 64, "F 2p": 32, "Tl 6p": 2, "the rest": 1}, "shares_within_0.3_eV_of_the_conduction_band_bottom_percent": {"Tl 6p": 66, "Ga 4s": 11, "F 2p": 7, "Ga 4p": 1, "the rest": 14}, "shares_of_the_highest_filled_state_percent": {"Tl 6s": 61, "F 2p": 37, "the rest": 1}, "shares_of_the_lowest_empty_state_percent": {"Tl 6p": 61, "Ga 4s": 16, "F 2p": 7, "the rest": 17}}, "structure": {"cell": {"a": 13.716, "b": 5.214, "c": 5.244, "beta": 112.25}, "sites": [["Tl", "4e", 0, 0.2353, 0.25], ["Ga", "4c", 0.25, 0.25, 0], ["F", "8f", 0.1094, 0.3322, 0.8428], ["F", "8f", 0.22, 0.0548, 0.2732]], "relaxed_in": "r²SCAN", "starting_structure": "a calculated one, made by putting other elements into a structure from the Materials Project or the Crystallography Open Database and relaxing it with the learned potential PET-OMat"}, "ground_state": {"method": "r²SCAN", "program": "our DFT code", "energy_above_hull_meV_per_atom": 0, "magnetic_order": "none"}, "run_times": {"this_property": ["Our DFT code, r²SCAN single point with density of states (12 atoms, 5×5×5 k-mesh, 12×12×12 k-mesh for the density of states): 42 s on 16 vCPUs (Intel Xeon)."]}}